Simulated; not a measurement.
{"material": "amorphous Ga₂O₃ on 3C-SiC", "family": "amorphous insulators on silicon, germanium and other cubic channels", "design": {"channel": "3C-SiC", "host": "Ga", "guest": null, "share": 0.2, "nitrogen": 0}, "what": "one periodic stack of amorphous Ga₂O₃ and 3C-SiC(001), with two interfaces", "formula": "Ga40C60O80Si70", "method": "A stack is periodic, with two abrupt interfaces on 3C-SiC(001), and has no native oxide, interlayer, hydrogen or fixed charge. Both of the channel's faces end in Si. The insulator has just enough extra anions to take the electrons of the faces' cut bonds. The insulator was melted and quenched between the faces by the learned potential PET-MAD, with every mass set to 25 u, under restraints that keep the channel whole, its back bonds free of anions, the anions apart and the film unpolarised. Then r²SCAN relaxed it for up to about eight steps at one k-point, with the channel's inner planes held, and lined up the two sides by the potentials at their atoms. The insulator's edges are medians over 6 cells of the glass alone, which PET-MAD quenched and r²SCAN relaxed. They are from PBE0 with 1/ε∞ of exact exchange, in one snapshot of PET-MAD's zero-point and 300 K vibrations. The channel's edges are HSE06's at r²SCAN's lattice, with the valence edge raised as spin–orbit coupling raises r²SCAN's. The code is our DFT code, but for the channel's lattice and spin–orbit shift and the glass's ε∞, which are VASP's.", "check_against_measurements": {"summary": "This method failed its check, against internal photoemission from one group on 12 channels and photoemission from seven groups on silicon. Between channels, a change in the insulator's conduction edge over the channel's valence edge was 0.68 eV off (root mean square), where 0.5 was allowed and predicting no change gives 0.70. A change of insulator was 0.69 eV off for electrons, against 0.64, and 0.87 for holes, against 0.92. Without silica, both were about twice as far off as predicting no change. Against internal photoemission, the conduction edges of insulators other than silica lay 0.5 eV too low on silicon, on average, and 0.5 eV too high on germanium. Barriers for holes were 0.7 eV too high on average, and Al₂O₃'s and HfO₂'s on silicon 0.9 to 2.3 eV too high. Nine of the alloy channels weren't compared, SiGe among them. The channel's gap, which the barrier for electrons subtracts, is unchecked, as are the density, the permittivity and the bonds.", "properties": {}}, "caveats": ["The potential feels no long-range field, and it sets where the ions near the interface end up, and so the interface's dipole. Melting eight pairs again in r²SCAN moved their mean barriers by up to 0.7 eV, and the standard errors leave that out.", "A stack has a gap if r²SCAN gives it over 0.3 eV at its one k-point. The others are averaged in, and the mean is unsound if they are the majority.", "By our own rule, a cell is partly crystallised if its cations' strongest Bragg peak is over half a perfect crystal's. Glassy ones have 0.15 to 0.4 of it, and some lie between.", "The hybrid's gaps of these glasses can miss those of real films by about 2 eV either way. Silica's is 9.9 eV against a measured 8.9 (Afanas'ev and Stesmans, 2000)."], "this_stack": {"electron_barrier_ev": -0.953, "hole_barrier_ev": 3.418, "r2scan_gap_at_one_k_point_ev": 0.674}, "mean_of_all_stacks": {"electron_barrier_ev": -0.382, "hole_barrier_ev": 2.847, "percent_with_a_gap": 100.0}, "partly_crystallised": false, "strongest_bragg_peak_of_the_cations": 0.237, "mean_atom_of_the_channel_faces": {"bonds_to_insulator_anions": 2.05, "bonds_to_insulator_cations": 0.0, "bonds_along_the_face": 0.0, "share_with_under_four_bonds": 0.0}, "largest_force_left_ev_angstrom": 0.124, "quench_ps": 14.4, "structure_from_learned_potential": {"lattice_angstrom": [[8.708, 4.354, 0.0], [-4.354, 8.708, 0.0], [0.0, 0.0, 32.577]], "sites_fractional": [["Si", 0.9991, 0.9974, 0.3949], ["Si", 0.2708, 0.0993, 0.4033], ["Si", 0.1998, 0.3979, 0.3985], ["Si", 0.4838, 0.492, 0.3987], ["Si", 0.3707, 0.7835, 0.402], ["Si", 0.7168, 0.9161, 0.4079], ["Si", 0.6315, 0.2094, 0.4082], ["Si", 0.9161, 0.306, 0.3983], ["Si", 0.7772, 0.6029, 0.411], ["Si", 0.0905, 0.6971, 0.3944], ["C", 0.2473, 0.2469, 0.3663], ["C", 0.3486, 0.9501, 0.3715], ["C", 0.4409, 0.6468, 0.3668], ["C", 0.5491, 0.342, 0.3694], ["C", 0.6552, 0.0551, 0.3713], ["C", 0.7401, 0.752, 0.3735], ["C", 0.8472, 0.4583, 0.3703], ["C", 0.9532, 0.1529, 0.365], ["C", 0.046, 0.8475, 0.3631], ["C", 0.1465, 0.5459, 0.3651], ["Si", 0.101, 0.2006, 0.3325], ["Si", 0.2009, 0.9003, 0.3335], ["Si", 0.2968, 0.5978, 0.3327], ["Si", 0.4015, 0.2948, 0.3349], ["Si", 0.5023, 0.0017, 0.3375], ["Si", 0.5961, 0.7013, 0.3362], ["Si", 0.6987, 0.4007, 0.3358], ["Si", 0.7989, 0.1015, 0.3343], ["Si", 0.8909, 0.7972, 0.3345], ["Si", 0.9939, 0.5003, 0.334], ["C", 0.15, 0.05, 0.3007], ["C", 0.45, 0.15, 0.3007], ["C", 0.35, 0.45, 0.3007], ["C", 0.65, 0.55, 0.3007], ["C", 0.55, 0.85, 0.3007], ["C", 0.85, 0.95, 0.3007], ["C", 0.75, 0.25, 0.3007], ["C", 0.05, 0.35, 0.3007], ["C", 0.95, 0.65, 0.3007], ["C", 0.25, 0.75, 0.3007], ["Si", 0.0, 0.0, 0.2673], ["Si", 0.3, 0.1, 0.2673], ["Si", 0.2, 0.4, 0.2673], ["Si", 0.5, 0.5, 0.2673], ["Si", 0.4, 0.8, 0.2673], ["Si", 0.7, 0.9, 0.2673], ["Si", 0.6, 0.2, 0.2673], ["Si", 0.9, 0.3, 0.2673], ["Si", 0.8, 0.6, 0.2673], ["Si", 0.1, 0.7, 0.2673], ["C", 0.25, 0.25, 0.2339], ["C", 0.35, 0.95, 0.2339], ["C", 0.45, 0.65, 0.2339], ["C", 0.55, 0.35, 0.2339], ["C", 0.65, 0.05, 0.2339], ["C", 0.75, 0.75, 0.2339], ["C", 0.85, 0.45, 0.2339], ["C", 0.95, 0.15, 0.2339], ["C", 0.05, 0.85, 0.2339], ["C", 0.15, 0.55, 0.2339], ["Si", 0.1, 0.2, 0.2005], ["Si", 0.2, 0.9, 0.2005], ["Si", 0.3, 0.6, 0.2005], ["Si", 0.4, 0.3, 0.2005], ["Si", 0.5, 1.0, 0.2005], ["Si", 0.6, 0.7, 0.2005], ["Si", 0.7, 0.4, 0.2005], ["Si", 0.8, 0.1, 0.2005], ["Si", 0.9, 0.8, 0.2005], ["Si", 1.0, 0.5, 0.2005], ["C", 0.15, 0.05, 0.1671], ["C", 0.45, 0.15, 0.1671], ["C", 0.35, 0.45, 0.1671], ["C", 0.65, 0.55, 0.1671], ["C", 0.55, 0.85, 0.1671], ["C", 0.85, 0.95, 0.1671], ["C", 0.75, 0.25, 0.1671], ["C", 0.05, 0.35, 0.1671], ["C", 0.95, 0.65, 0.1671], ["C", 0.25, 0.75, 0.1671], ["Si", 0.0, 0.0, 0.1337], ["Si", 0.3, 0.1, 0.1337], ["Si", 0.2, 0.4, 0.1337], ["Si", 0.5, 0.5, 0.1337], ["Si", 0.4, 0.8, 0.1337], ["Si", 0.7, 0.9, 0.1337], ["Si", 0.6, 0.2, 0.1337], ["Si", 0.9, 0.3, 0.1337], ["Si", 0.8, 0.6, 0.1337], ["Si", 0.1, 0.7, 0.1337], ["C", 0.25, 0.25, 0.1002], ["C", 0.35, 0.95, 0.1002], ["C", 0.45, 0.65, 0.1002], ["C", 0.55, 0.35, 0.1002], ["C", 0.65, 0.05, 0.1002], ["C", 0.75, 0.75, 0.1002], ["C", 0.85, 0.45, 0.1002], ["C", 0.95, 0.15, 0.1002], ["C", 0.05, 0.85, 0.1002], ["C", 0.15, 0.55, 0.1002], ["Si", 0.0969, 0.2016, 0.0664], ["Si", 0.2002, 0.9007, 0.0678], ["Si", 0.3034, 0.6023, 0.0653], ["Si", 0.401, 0.3036, 0.0667], ["Si", 0.4977, 0.0011, 0.0685], ["Si", 0.5972, 0.699, 0.0654], ["Si", 0.7035, 0.3997, 0.0653], ["Si", 0.8021, 0.0984, 0.0682], ["Si", 0.9003, 0.7987, 0.0678], ["Si", 0.9959, 0.4985, 0.0651], ["C", 0.15, 0.0499, 0.0353], ["C", 0.4476, 0.1497, 0.0361], ["C", 0.3561, 0.454, 0.0299], ["C", 0.6538, 0.55, 0.0289], ["C", 0.5436, 0.8549, 0.0346], ["C", 0.8507, 0.9483, 0.0357], ["C", 0.7536, 0.2429, 0.0343], ["C", 0.0419, 0.3478, 0.03], ["C", 0.9487, 0.6529, 0.0332], ["C", 0.2503, 0.7549, 0.0335], ["Si", 0.0053, 0.9845, 0.0032], ["Si", 0.2952, 0.1131, 0.003], ["Si", 0.1977, 0.403, 0.0004], ["Si", 0.5179, 0.4751, 0.9933], ["Si", 0.3893, 0.8297, 1.0], ["Si", 0.6952, 0.9101, 0.0043], ["Si", 0.602, 0.1855, 0.0046], ["Si", 0.8952, 0.2642, 0.9943], ["Si", 0.7993, 0.6321, 0.9968], ["Si", 0.102, 0.6973, 0.0012], ["O", 0.8179, 0.3053, 0.9527], ["Ga", 0.3575, 0.3212, 0.6266], ["O", 0.9767, 0.2709, 0.5481], ["O", 0.425, 0.6787, 0.5872], ["O", 0.3389, 0.452, 0.423], ["O", 0.9987, 0.9648, 0.5768], ["O", 0.4467, 0.3939, 0.5822], ["O", 0.2539, 0.3748, 0.5138], ["O", 0.7179, 0.2419, 0.5909], ["O", 0.5614, 0.6976, 0.8721], ["O", 0.7579, 0.0729, 0.5176], ["O", 0.3425, 0.976, 0.9776], ["Ga", 0.4022, 0.0349, 0.6679], ["Ga", 0.8207, 0.9833, 0.6885], ["Ga", 0.3272, 0.7696, 0.6251], ["O", 0.3879, 0.4001, 0.7385], ["O", 0.1683, 0.9758, 0.7669], ["O", 0.9597, 0.7654, 0.747], ["Ga", 0.3887, 0.7574, 0.494], ["Ga", 0.9481, 0.2632, 0.6826], ["O", 0.1658, 0.7099, 0.6477], ["Ga", 0.9419, 0.6799, 0.4828], ["O", 0.1182, 0.2708, 0.7147], ["Ga", 0.0397, 0.226, 0.5994], ["O", 0.2479, 0.5606, 0.7996], ["O", 0.9641, 0.1194, 0.6408], ["Ga", 0.0774, 0.9564, 0.6307], ["Ga", 0.4154, 0.5562, 0.7715], ["Ga", 0.3108, 0.2034, 0.4967], ["O", 0.2311, 0.2051, 0.5999], ["Ga", 0.0965, 0.5334, 0.628], ["O", 0.2185, 0.7454, 0.4219], ["Ga", 0.5822, 0.0415, 0.491], ["O", 0.1524, 0.5518, 0.9779], ["O", 0.954, 0.8384, 0.5111], ["O", 0.6364, 0.5005, 0.634], ["O", 0.2181, 0.7434, 0.5155], ["O", 0.9577, 0.8725, 0.6692], ["O", 0.0624, 0.7415, 0.8198], ["Ga", 0.3646, 0.9273, 0.7734], ["O", 0.1618, 0.5197, 0.5744], ["O", 0.9971, 0.37, 0.6348], ["O", 0.13, 0.0332, 0.4227], ["O", 0.4124, 0.0524, 0.731], ["Ga", 0.1281, 0.8919, 0.5365], ["O", 0.6477, 0.0478, 0.9788], ["O", 0.2767, 0.6268, 0.8906], ["O", 0.1262, 0.5741, 0.7247], ["O", 0.4487, 0.8411, 0.666], ["O", 0.8746, 0.9494, 0.4232], ["Ga", 0.7062, 0.0384, 0.7749], ["Ga", 0.6361, 0.4385, 0.5816], ["O", 0.5455, 0.9907, 0.8029], ["Ga", 0.0067, 0.8988, 0.7897], ["O", 0.4203, 0.7262, 0.9641], ["O", 0.7632, 0.6519, 0.4633], ["Ga", 0.6487, 0.5544, 0.4991], ["Ga", 0.4836, 0.2328, 0.7279], ["O", 0.0531, 0.8431, 0.978], ["O", 0.6766, 0.3859, 0.5244], ["O", 0.2106, 0.059, 0.5244], ["Ga", 0.8403, 0.9326, 0.547], ["Ga", 0.7897, 0.2453, 0.537], ["O", 0.7038, 0.9054, 0.5865], ["Ga", 0.5559, 0.7825, 0.7082], ["O", 0.4291, 0.23, 0.673], ["Ga", 0.6722, 0.5723, 0.8385], ["O", 0.3519, 0.8377, 0.8253], ["Ga", 0.7789, 0.7072, 0.7582], ["Ga", 0.122, 0.0784, 0.7199], ["O", 0.933, 0.604, 0.6577], ["Ga", 0.6514, 0.0791, 0.6111], ["Ga", 0.579, 0.7706, 0.566], ["O", 0.0589, 0.3503, 0.4236], ["O", 0.2478, 0.2551, 0.9779], ["Ga", 0.3452, 0.5184, 0.5503], ["O", 0.6454, 0.9231, 0.4513], ["O", 0.6686, 0.0542, 0.6665], ["O", 0.7015, 0.738, 0.8091], ["O", 0.2389, 0.9107, 0.5957], ["O", 0.4603, 0.1429, 0.5275], ["O", 0.9546, 0.5122, 0.5028], ["O", 0.6211, 0.5235, 0.4254], ["Ga", 0.4403, 0.6473, 0.9146], ["O", 0.4557, 0.7723, 0.443], ["O", 0.7865, 0.2581, 0.4255], ["Ga", 0.7694, 0.5252, 0.6691], ["O", 0.5487, 0.3155, 0.9789], ["O", 0.7384, 0.7776, 0.9779], ["O", 0.9622, 0.6555, 0.4244], ["O", 0.4626, 0.0573, 0.6121], ["O", 0.8527, 0.5637, 0.9556], ["O", 0.208, 0.0066, 0.6741], ["Ga", 0.7419, 0.4504, 0.9261], ["Ga", 0.3384, 0.0677, 0.5688], ["O", 0.7395, 0.4461, 0.8711], ["O", 0.589, 0.4922, 0.7899], ["O", 0.5671, 0.1847, 0.4523], ["O", 0.963, 0.1189, 0.9771], ["O", 0.649, 0.2223, 0.7581], ["O", 0.3227, 0.1752, 0.4431], ["O", 0.8632, 0.0046, 0.8029], ["O", 0.5527, 0.522, 0.9438], ["O", 0.4352, 0.7436, 0.7516], ["O", 0.6819, 0.6356, 0.7125], ["Ga", 0.0345, 0.7148, 0.6916], ["O", 0.8672, 0.5296, 0.7785], ["Ga", 0.2273, 0.4217, 0.7076], ["Ga", 0.7375, 0.399, 0.7584], ["Ga", 0.0577, 0.6001, 0.7776], ["O", 0.688, 0.6238, 0.5534], ["O", 0.7045, 0.8934, 0.7325], ["O", 0.2616, 0.4575, 0.6539], ["Ga", 0.0805, 0.4226, 0.5296], ["Ga", 0.5463, 0.8309, 0.8323], ["O", 0.9264, 0.1011, 0.7206], ["Ga", 0.2363, 0.6948, 0.842], ["O", 0.4579, 0.5812, 0.5071], ["O", 0.5046, 0.8755, 0.5239], ["O", 0.8075, 0.3765, 0.7047]]}, "structure_after_r2scan": {"lattice_angstrom": [[8.708, 4.354, 0.0], [-4.354, 8.708, 0.0], [0.0, 0.0, 32.577]], "sites_fractional": [["Si", 0.9993, 0.9997, 0.3946], ["Si", 0.2767, 0.0901, 0.4028], ["Si", 0.2018, 0.3986, 0.3975], ["Si", 0.4865, 0.4925, 0.3987], ["Si", 0.3752, 0.7829, 0.4026], ["Si", 0.7169, 0.9187, 0.4062], ["Si", 0.6345, 0.22, 0.4049], ["Si", 0.9201, 0.306, 0.3969], ["Si", 0.7831, 0.6033, 0.41], ["Si", 0.0953, 0.6987, 0.3939], ["C", 0.2519, 0.2445, 0.3676], ["C", 0.3495, 0.9457, 0.3707], ["C", 0.443, 0.6467, 0.3674], ["C", 0.5518, 0.3468, 0.3681], ["C", 0.6544, 0.0584, 0.3709], ["C", 0.7408, 0.7531, 0.3738], ["C", 0.8493, 0.4591, 0.3699], ["C", 0.9544, 0.1531, 0.3642], ["C", 0.0472, 0.8488, 0.3635], ["C", 0.1492, 0.5469, 0.3649], ["Si", 0.1035, 0.2001, 0.3326], ["Si", 0.2015, 0.8995, 0.3332], ["Si", 0.2989, 0.5987, 0.3326], ["Si", 0.4027, 0.2957, 0.3345], ["Si", 0.502, 0.0016, 0.3369], ["Si", 0.5969, 0.7012, 0.3361], ["Si", 0.7011, 0.4024, 0.3349], ["Si", 0.7999, 0.1023, 0.3338], ["Si", 0.8928, 0.7981, 0.3344], ["Si", 0.9962, 0.5012, 0.3337], ["C", 0.15, 0.05, 0.3007], ["C", 0.45, 0.15, 0.3007], ["C", 0.35, 0.45, 0.3007], ["C", 0.65, 0.55, 0.3007], ["C", 0.55, 0.85, 0.3007], ["C", 0.85, 0.95, 0.3007], ["C", 0.75, 0.25, 0.3007], ["C", 0.05, 0.35, 0.3007], ["C", 0.95, 0.65, 0.3007], ["C", 0.25, 0.75, 0.3007], ["Si", 0.0, 0.0, 0.2673], ["Si", 0.3, 0.1, 0.2673], ["Si", 0.2, 0.4, 0.2673], ["Si", 0.5, 0.5, 0.2673], ["Si", 0.4, 0.8, 0.2673], ["Si", 0.7, 0.9, 0.2673], ["Si", 0.6, 0.2, 0.2673], ["Si", 0.9, 0.3, 0.2673], ["Si", 0.8, 0.6, 0.2673], ["Si", 0.1, 0.7, 0.2673], ["C", 0.25, 0.25, 0.2339], ["C", 0.35, 0.95, 0.2339], ["C", 0.45, 0.65, 0.2339], ["C", 0.55, 0.35, 0.2339], ["C", 0.65, 0.05, 0.2339], ["C", 0.75, 0.75, 0.2339], ["C", 0.85, 0.45, 0.2339], ["C", 0.95, 0.15, 0.2339], ["C", 0.05, 0.85, 0.2339], ["C", 0.15, 0.55, 0.2339], ["Si", 0.1, 0.2, 0.2005], ["Si", 0.2, 0.9, 0.2005], ["Si", 0.3, 0.6, 0.2005], ["Si", 0.4, 0.3, 0.2005], ["Si", 0.5, 1.0, 0.2005], ["Si", 0.6, 0.7, 0.2005], ["Si", 0.7, 0.4, 0.2005], ["Si", 0.8, 0.1, 0.2005], ["Si", 0.9, 0.8, 0.2005], ["Si", 1.0, 0.5, 0.2005], ["C", 0.15, 0.05, 0.1671], ["C", 0.45, 0.15, 0.1671], ["C", 0.35, 0.45, 0.1671], ["C", 0.65, 0.55, 0.1671], ["C", 0.55, 0.85, 0.1671], ["C", 0.85, 0.95, 0.1671], ["C", 0.75, 0.25, 0.1671], ["C", 0.05, 0.35, 0.1671], ["C", 0.95, 0.65, 0.1671], ["C", 0.25, 0.75, 0.1671], ["Si", 0.0, 0.0, 0.1337], ["Si", 0.3, 0.1, 0.1337], ["Si", 0.2, 0.4, 0.1337], ["Si", 0.5, 0.5, 0.1337], ["Si", 0.4, 0.8, 0.1337], ["Si", 0.7, 0.9, 0.1337], ["Si", 0.6, 0.2, 0.1337], ["Si", 0.9, 0.3, 0.1337], ["Si", 0.8, 0.6, 0.1337], ["Si", 0.1, 0.7, 0.1337], ["C", 0.25, 0.25, 0.1002], ["C", 0.35, 0.95, 0.1002], ["C", 0.45, 0.65, 0.1002], ["C", 0.55, 0.35, 0.1002], ["C", 0.65, 0.05, 0.1002], ["C", 0.75, 0.75, 0.1002], ["C", 0.85, 0.45, 0.1002], ["C", 0.95, 0.15, 0.1002], ["C", 0.05, 0.85, 0.1002], ["C", 0.15, 0.55, 0.1002], ["Si", 0.0974, 0.2007, 0.0664], ["Si", 0.201, 0.9, 0.0676], ["Si", 0.304, 0.6019, 0.0651], ["Si", 0.4017, 0.3028, 0.0665], ["Si", 0.4977, 0.0004, 0.0684], ["Si", 0.598, 0.699, 0.0653], ["Si", 0.7041, 0.3989, 0.0653], ["Si", 0.8024, 0.0979, 0.0681], ["Si", 0.9004, 0.7985, 0.0678], ["Si", 0.9966, 0.4983, 0.0652], ["C", 0.1507, 0.049, 0.0352], ["C", 0.4481, 0.1491, 0.0358], ["C", 0.3577, 0.4535, 0.0296], ["C", 0.656, 0.5496, 0.0289], ["C", 0.5444, 0.8544, 0.0342], ["C", 0.8511, 0.9477, 0.0356], ["C", 0.7543, 0.2424, 0.034], ["C", 0.0432, 0.3472, 0.0301], ["C", 0.95, 0.6528, 0.0332], ["C", 0.252, 0.7541, 0.0329], ["Si", 0.0061, 0.9835, 0.0033], ["Si", 0.2957, 0.1119, 0.003], ["Si", 0.1988, 0.4021, 0.0004], ["Si", 0.5216, 0.4733, 0.994], ["Si", 0.3913, 0.829, 0.9994], ["Si", 0.6962, 0.9094, 0.0043], ["Si", 0.6026, 0.1847, 0.0045], ["Si", 0.8986, 0.2627, 0.9951], ["Si", 0.8019, 0.6323, 0.9969], ["Si", 0.1028, 0.6969, 0.0011], ["O", 0.8273, 0.3058, 0.9527], ["Ga", 0.3766, 0.2659, 0.6224], ["O", 0.0013, 0.2636, 0.5456], ["O", 0.4578, 0.6423, 0.5902], ["O", 0.342, 0.4471, 0.4228], ["O", 0.0217, 0.9644, 0.5748], ["O", 0.472, 0.3604, 0.5821], ["O", 0.2777, 0.3494, 0.5136], ["O", 0.7512, 0.2268, 0.5877], ["O", 0.5974, 0.6956, 0.8717], ["O", 0.786, 0.0722, 0.5124], ["O", 0.3428, 0.9754, 0.9772], ["Ga", 0.4463, 0.0148, 0.6675], ["Ga", 0.8713, 0.9754, 0.6794], ["Ga", 0.3613, 0.7445, 0.6256], ["O", 0.4313, 0.3855, 0.7349], ["O", 0.2134, 0.9589, 0.7645], ["O", 0.0048, 0.7498, 0.7441], ["Ga", 0.3911, 0.7373, 0.4943], ["Ga", 0.9838, 0.2513, 0.684], ["O", 0.2192, 0.6694, 0.6518], ["Ga", 0.955, 0.6677, 0.4818], ["O", 0.1551, 0.2529, 0.7141], ["Ga", 0.0454, 0.216, 0.598], ["O", 0.2931, 0.5486, 0.796], ["O", 0.9777, 0.1081, 0.6417], ["Ga", 0.1323, 0.9722, 0.6264], ["Ga", 0.4584, 0.5425, 0.7678], ["Ga", 0.3316, 0.1795, 0.4956], ["O", 0.2262, 0.1609, 0.6043], ["Ga", 0.133, 0.5098, 0.6281], ["O", 0.2223, 0.7455, 0.4221], ["Ga", 0.6133, 0.0744, 0.4826], ["O", 0.153, 0.5509, 0.9778], ["O", 0.9656, 0.8277, 0.51], ["O", 0.6792, 0.4864, 0.6312], ["O", 0.2187, 0.7228, 0.5142], ["O", 0.0167, 0.8652, 0.6645], ["O", 0.1066, 0.7252, 0.8165], ["Ga", 0.4119, 0.9104, 0.7704], ["O", 0.1896, 0.4993, 0.5736], ["O", 0.014, 0.3586, 0.6347], ["O", 0.1282, 0.0426, 0.4223], ["O", 0.4625, 0.0342, 0.7291], ["Ga", 0.1397, 0.8774, 0.5345], ["O", 0.6488, 0.0471, 0.9785], ["O", 0.3146, 0.6142, 0.8867], ["O", 0.1618, 0.5492, 0.7222], ["O", 0.4928, 0.8247, 0.6624], ["O", 0.8733, 0.952, 0.4228], ["Ga", 0.7549, 0.023, 0.7702], ["Ga", 0.6587, 0.4186, 0.5803], ["O", 0.5944, 0.9763, 0.799], ["Ga", 0.0526, 0.8825, 0.7877], ["O", 0.4235, 0.7293, 0.9622], ["O", 0.7744, 0.6431, 0.4636], ["Ga", 0.6564, 0.5355, 0.4949], ["Ga", 0.5275, 0.2175, 0.7254], ["O", 0.0533, 0.8424, 0.9778], ["O", 0.6904, 0.3696, 0.5217], ["O", 0.2458, 0.0294, 0.5237], ["Ga", 0.8598, 0.9317, 0.5442], ["Ga", 0.8183, 0.2424, 0.5329], ["O", 0.72, 0.8961, 0.5812], ["Ga", 0.6029, 0.7692, 0.7051], ["O", 0.4734, 0.2082, 0.671], ["Ga", 0.7047, 0.5648, 0.8384], ["O", 0.3978, 0.8241, 0.8216], ["Ga", 0.8219, 0.6957, 0.7559], ["Ga", 0.1592, 0.0614, 0.7189], ["O", 0.9706, 0.5981, 0.6551], ["Ga", 0.6751, 0.0681, 0.6079], ["Ga", 0.6021, 0.7434, 0.5663], ["O", 0.0613, 0.3509, 0.4228], ["O", 0.2488, 0.2543, 0.9777], ["Ga", 0.3733, 0.4892, 0.5521], ["O", 0.6394, 0.9302, 0.4496], ["O", 0.7024, 0.0257, 0.6619], ["O", 0.7419, 0.7229, 0.807], ["O", 0.272, 0.8795, 0.5947], ["O", 0.4912, 0.1234, 0.5237], ["O", 0.9762, 0.5011, 0.5021], ["O", 0.6235, 0.5232, 0.4266], ["Ga", 0.4682, 0.6502, 0.9147], ["O", 0.459, 0.7657, 0.4444], ["O", 0.7917, 0.2561, 0.424], ["Ga", 0.8118, 0.5099, 0.6664], ["O", 0.5514, 0.3149, 0.9783], ["O", 0.7386, 0.7769, 0.9776], ["O", 0.9675, 0.654, 0.4237], ["O", 0.4828, 0.0585, 0.6082], ["O", 0.8586, 0.5683, 0.9551], ["O", 0.2527, 0.9946, 0.6738], ["Ga", 0.7516, 0.4492, 0.9273], ["Ga", 0.3976, 0.996, 0.5588], ["O", 0.7574, 0.4367, 0.8719], ["O", 0.6293, 0.4803, 0.788], ["O", 0.5711, 0.2225, 0.4505], ["O", 0.9643, 0.1174, 0.977], ["O", 0.6928, 0.209, 0.7553], ["O", 0.3533, 0.1132, 0.4451], ["O", 0.9075, 0.9855, 0.7999], ["O", 0.5661, 0.5212, 0.9442], ["O", 0.4763, 0.7279, 0.7468], ["O", 0.7255, 0.6202, 0.7102], ["Ga", 0.077, 0.704, 0.6891], ["O", 0.9098, 0.5159, 0.7767], ["Ga", 0.2682, 0.4018, 0.7051], ["Ga", 0.7763, 0.3891, 0.7576], ["Ga", 0.0997, 0.5832, 0.7748], ["O", 0.7083, 0.6032, 0.5499], ["O", 0.75, 0.8764, 0.7289], ["O", 0.2892, 0.4116, 0.6501], ["Ga", 0.1077, 0.4139, 0.527], ["Ga", 0.5922, 0.8249, 0.8313], ["O", 0.9624, 0.0819, 0.7194], ["Ga", 0.2801, 0.6826, 0.8384], ["O", 0.4686, 0.5645, 0.5075], ["O", 0.4907, 0.8479, 0.5325], ["O", 0.8448, 0.3654, 0.7041]]}, "definitions": "The barrier for holes is the channel's valence edge less the insulator's, and that for electrons is the insulator's conduction edge less the channel's. By our own rule, the glass's valence edge passes over one filled level for every 20 anions, which in oxides usually puts it 0.2 to 0.7 eV under the highest, and with nitrogen can put it further. Its conduction edge passes over up to as many empty levels that are spread over fewer than ten atoms.", "run_times": ["r²SCAN and HSE06 on the channel's crystal in our DFT code (8 atoms): 9 s on 16 vCPUs (AMD EPYC).", "melt, quench and vibrations of the glass with PET-MAD, 6 runs (125 atoms): 2,142 to 2,286 s each on 4 vCPUs (AMD EPYC).", "r²SCAN relaxation of the glass in our DFT code, 6 runs (125 atoms): 135 to 645 s each on 16 vCPUs (AMD EPYC, Intel Xeon).", "levels of the glass in our DFT code, once with HSE06 and twice with dielectric-dependent PBE0, 6 runs (125 atoms): 434 to 827 s each on 16 vCPUs (AMD EPYC).", "melt and quench of the insulator on the channel with PET-MAD, 10 runs (250 atoms): 698 to 1,848 s each on 16 vCPUs (AMD EPYC, Intel Xeon).", "r²SCAN relaxation of the stack in our DFT code, 10 runs (250 atoms): 93 to 293 s each on 16 vCPUs (AMD EPYC, Intel Xeon)."]}